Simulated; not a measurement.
{"material": "amorphous SiO₂/largely crystalline HfO₂ with an oxide layer of 50% Be and 50% Ga", "family": "dipole layers between amorphous silica and largely crystalline hafnia", "design": {"dopant": "Be", "codopant": "Ga", "share": 50}, "added_cations_1e14_per_cm2": {"Be": 3.63, "Ga": 3.63}, "method": "Learned potentials made this structure. NEP89 quenched the two films, and PET-MAD relaxed them, and then, with every mass set to 25 u, melted the middle of the stack at 5000 K, held it at 3200 K for 4.5 ps, cooled it to 1400 K in 9 ps and then to 100 K, and relaxed it. r²SCAN at 500 eV (PAW, Γ point, dipole correction) then relaxed it for up to 12 steps, towards 0.12 eV/Å. Atoms tagged 0 stayed where the potentials put them, and those tagged 2 moved as one body. The undoped stacks' and crystalline oxides' values were calculated beforehand in the DFT code, with the same PAW files. A threshold shift is the vacuum step of a blank, which is the same stack with a layer of HfO₂, less this stack's.", "check_against_measurements": "This method missed its check: for six elements, differences between mean shifts were 0.32 V off, where 0.25 was allowed and predicting no change gives 0.44. That supports a large change's direction, and not its size. The other quantities are unchecked. No measured shift was compared for Be. No measured shift was compared for Ga.", "limits": "There is no silicon channel, gate metal or fixed charge, and the layer was put at the interface by hand. The potentials have no explicit long-range electrostatics. PET-MAD's energies favour large dipoles more than r²SCAN's do, so it probably exaggerates differences between layers. The slab's free faces can set its gap. The melt's height is fixed by an assumed volume for each oxide, which the added thickness mostly repeats.", "note": "This is one small glass. Its step scatters from glass to glass by 0.6 to 1.2 V, depending on the layer, so only the mean of many is a prediction. A state's shares are as the DFT code divides it among the atoms, and another division would give other shares.", "zero_of_the_shifts": "The blank only adds HfO₂ to HfO₂, which should shift nothing, yet its vacuum step lies 0.26 ± 0.05 V from that of the stack with no layer, for an unknown cause. So the zero of these shifts is unsure by about that much, and those from the blank were mostly more negative than the measured ones.", "threshold_shift_of_all_cells_V": {"mean": 0.03, "standard_error": 0.076, "cells": 126, "mean_from_the_stack_with_no_layer": 0.293}, "r2SCAN": {"vacuum_step_hafnia_less_silica_eV": -1.847, "slab_gap_eV": 4.201, "highest_filled_state_shares": {"O": 0.95, "Si": 0.0, "Hf": 0.05, "Ga": 0.0, "Be": 0.0}, "lowest_empty_state_shares": {"O": 0.55, "Si": 0.07, "Hf": 0.14, "Ga": 0.23, "Be": 0.02}, "threshold_shift_V": 0.167, "largest_force_left_eV_per_angstrom": 0.386, "dopants": {"Be": {"effective_coordination_number": 3.18, "oxygen_bond_angstrom": 1.588, "share_of_its_oxygens_on_Si": 0.64, "share_of_its_oxygens_on_Hf": 0.5}, "Ga": {"effective_coordination_number": 3.91, "oxygen_bond_angstrom": 1.86, "share_of_its_oxygens_on_Si": 0.79, "share_of_its_oxygens_on_Hf": 0.29}}, "Si_O_Si_bridges": 35, "oxygens_on_one_Si": 27, "O_O_bonds": 0}, "structure_from_the_learned_potentials": {"cell_angstrom": [10.5, 10.5, 28.0], "elements": "O O Si O O Si O Si Si O O O Si O O O O O O O O O O Si O O O O O Si Si O Si Si O O O O Si O O O O Si Si O Si Si Si O O Si Si O Si O O O Si O O O Si O Si O O Si O O O Si O O Hf O O O Hf O Hf O O O O O O Hf O O Hf O O O O O Hf O Hf O Hf O Hf O Hf Hf O Hf Hf Hf O Hf O O Hf O O Hf O Hf O Hf O O O O O O O O Hf Hf O Hf O O O O Hf O Hf O O O O O Ga O O O O Be O Be O O Be Ga O Be Ga Ga", "tags": "101110010000011110111100011001100101111000100010100000101101001000011010121221211211122112111121122211222212222121212122112212211112111222211212111111111111111111", "positions_angstrom": [[5.157, 10.366, 12.577], [4.267, 9.809, 8.849], [1.426, 0.148, 13.659], [2.694, 1.042, 13.083], [0.054, 0.2, 12.729], [1.011, 0.326, 6.802], [6.202, 9.382, 6.929], [10.167, 6.358, 13.16], [4.406, 6.244, 7.271], [1.91, 1.123, 5.7], [3.037, 5.492, 7.661], [6.726, 3.792, 5.241], [10.164, 8.204, 6.689], [1.057, 6.271, 10.07], [10.339, 9.313, 17.234], [0.978, 0.623, 15.114], [8.462, 3.061, 11.679], [7.624, 4.59, 7.659], [2.208, 9.163, 10.437], [8.621, 3.22, 18.342], [6.558, 7.854, 11.464], [2.627, 1.227, 10.067], [8.337, 10.475, 7.919], [10.288, 6.881, 9.231], [7.386, 8.302, 8.968], [1.967, 3.924, 9.451], [8.599, 9.366, 11.464], [5.408, 3.419, 7.523], [9.9, 5.67, 8.225], [4.236, 0.884, 13.571], [9.627, 4.451, 18.044], [10.489, 1.35, 7.507], [3.357, 1.663, 6.227], [1.247, 4.804, 10.885], [8.288, 2.269, 6.588], [5.218, 2.17, 13.6], [2.534, 5.122, 11.836], [3.745, 7.403, 12.12], [7.872, 8.17, 10.554], [9.252, 4.658, 5.737], [2.946, 2.609, 7.508], [0.332, 9.541, 6.076], [4.955, 8.414, 14.456], [2.288, 4.052, 7.837], [7.985, 3.82, 6.269], [8.599, 2.178, 9.223], [7.584, 2.579, 10.436], [4.647, 9.438, 7.308], [2.768, 10.277, 9.406], [0.233, 6.815, 6.054], [1.908, 10.267, 8.026], [6.268, 4.406, 8.512], [8.918, 1.454, 7.826], [4.84, 5.424, 5.905], [3.641, 5.845, 12.752], [10.433, 8.205, 8.303], [2.964, 6.26, 14.226], [6.6, 3.817, 9.951], [7.622, 9.087, 7.583], [9.084, 7.093, 10.329], [4.16, 0.255, 6.455], [5.475, 5.844, 8.479], [9.022, 10.022, 12.903], [4.175, 7.852, 7.061], [10.364, 5.351, 6.693], [8.543, 8.26, 6.53], [1.026, 4.237, 6.836], [2.644, 6.859, 17.556], [10.409, 5.154, 12.027], [4.233, 2.712, 5.311], [6.617, 1.345, 10.764], [5.255, 3.833, 5.926], [6.024, 2.316, 16.841], [6.805, 0.705, 22.698], [7.079, 2.149, 18.636], [6.808, 4.204, 22.708], [1.554, 0.703, 22.699], [1.654, 5.723, 16.967], [2.85, 9.445, 22.33], [2.581, 0.555, 17.817], [7.177, 1.805, 14.73], [9.575, 2.453, 20.939], [7.802, 0.689, 13.055], [3.846, 3.985, 15.313], [7.853, 0.336, 18.178], [9.247, 7.705, 22.751], [6.853, 5.951, 20.747], [4.386, 1.006, 17.163], [5.996, 4.274, 18.913], [6.85, 9.455, 20.741], [4.908, 4.298, 17.025], [8.861, 3.152, 14.257], [5.061, 9.6, 17.106], [4.183, 0.383, 15.145], [6.854, 2.461, 20.745], [2.043, 7.703, 18.813], [1.737, 2.418, 18.588], [1.602, 5.949, 20.747], [2.852, 2.449, 22.333], [6.806, 7.706, 22.7], [8.618, 9.692, 16.296], [2.137, 9.133, 13.609], [8.102, 9.451, 22.325], [4.322, 9.447, 20.939], [0.188, 0.703, 21.225], [8.102, 2.451, 22.329], [8.927, 5.848, 18.439], [8.102, 5.952, 22.332], [2.851, 5.947, 22.334], [0.187, 7.702, 21.226], [3.995, 7.699, 22.757], [8.102, 4.949, 15.112], [4.0, 4.197, 22.759], [4.065, 6.025, 17.604], [5.436, 7.699, 21.229], [8.773, 1.25, 15.918], [4.324, 5.949, 20.946], [1.829, 4.736, 15.277], [1.554, 7.699, 22.702], [0.191, 4.202, 21.229], [3.674, 2.891, 18.004], [6.977, 6.132, 18.54], [9.247, 0.699, 22.75], [9.574, 9.453, 20.934], [6.732, 10.412, 15.386], [3.995, 0.694, 22.752], [1.604, 2.459, 20.746], [9.025, 9.251, 14.33], [1.33, 2.99, 16.691], [0.503, 0.827, 19.123], [6.437, 9.404, 18.557], [5.441, 4.201, 21.233], [5.422, 0.777, 19.052], [1.36, 9.566, 18.368], [6.733, 5.47, 16.64], [4.327, 2.452, 20.946], [1.6, 9.45, 20.743], [9.25, 4.2, 22.753], [5.436, 0.699, 21.227], [5.759, 7.617, 19.176], [10.433, 2.294, 15.482], [1.558, 4.202, 22.707], [6.51, 3.812, 14.777], [9.575, 5.952, 20.943], [0.862, 3.304, 14.026], [7.594, 8.261, 17.377], [10.002, 3.356, 12.559], [8.599, 6.195, 13.648], [0.42, 4.05, 18.974], [9.653, 4.362, 16.39], [0.291, 7.668, 12.468], [1.844, 2.46, 10.23], [0.852, 3.158, 11.227], [5.045, 3.824, 14.055], [0.443, 5.938, 14.498], [2.678, 8.16, 16.514], [5.386, 9.627, 15.483], [1.92, 8.203, 11.877], [4.916, 4.971, 13.0], [6.525, 0.652, 12.037], [3.157, 8.042, 14.797], [5.297, 8.451, 12.593]]}, "structure_after_r2SCAN": {"cell_angstrom": [10.5, 10.5, 28.0], "elements": "O O Si O O Si O Si Si O O O Si O O O O O O O O O O Si O O O O O Si Si O Si Si O O O O Si O O O O Si Si O Si Si Si O O Si Si O Si O O O Si O O O Si O Si O O Si O O O Si O O Hf O O O Hf O Hf O O O O O O Hf O O Hf O O O O O Hf O Hf O Hf O Hf O Hf Hf O Hf Hf Hf O Hf O O Hf O O Hf O Hf O Hf O O O O O O O O Hf Hf O Hf O O O O Hf O Hf O O O O O Ga O O O O Be O Be O O Be Ga O Be Ga Ga", "tags": "101110010000011110111100011001100101111000100010100000101101001000011010121221211211122112111121122211222212222121212122112212211112111222211212111111111111111111", "positions_angstrom": [[5.336, 10.222, 12.489], [4.267, 9.809, 8.849], [1.612, -0.014, 13.462], [2.892, 0.897, 12.971], [0.273, 0.099, 12.483], [1.011, 0.326, 6.802], [6.202, 9.382, 6.929], [10.282, 6.284, 13.097], [4.406, 6.244, 7.271], [1.91, 1.123, 5.7], [3.037, 5.492, 7.661], [6.726, 3.792, 5.241], [10.164, 8.204, 6.689], [1.097, 6.27, 10.029], [10.681, 9.183, 16.852], [1.087, 0.412, 14.904], [8.379, 3.098, 11.628], [7.624, 4.59, 7.659], [2.236, 9.149, 10.423], [8.741, 3.561, 18.418], [6.719, 7.757, 11.487], [2.673, 1.219, 10.054], [8.337, 10.475, 7.919], [10.288, 6.881, 9.231], [7.386, 8.302, 8.968], [2.014, 3.922, 9.443], [8.728, 9.37, 11.229], [5.408, 3.419, 7.523], [9.9, 5.67, 8.225], [4.422, 0.729, 13.485], [10.092, 4.382, 17.832], [10.489, 1.35, 7.507], [3.357, 1.663, 6.227], [1.256, 4.769, 10.818], [8.288, 2.269, 6.588], [5.38, 2.031, 13.551], [2.537, 5.056, 11.792], [3.884, 7.263, 11.958], [7.933, 8.121, 10.497], [9.252, 4.658, 5.737], [2.946, 2.609, 7.508], [0.332, 9.541, 6.076], [5.119, 8.213, 14.365], [2.288, 4.052, 7.837], [7.985, 3.82, 6.269], [8.599, 2.178, 9.223], [7.534, 2.561, 10.392], [4.647, 9.438, 7.308], [2.778, 10.271, 9.397], [0.233, 6.815, 6.054], [1.908, 10.267, 8.026], [6.268, 4.406, 8.512], [8.918, 1.454, 7.826], [4.84, 5.424, 5.905], [3.748, 5.727, 12.61], [10.433, 8.205, 8.303], [3.131, 6.16, 14.112], [6.543, 3.79, 9.941], [7.622, 9.087, 7.583], [9.093, 7.003, 10.317], [4.16, 0.255, 6.455], [5.475, 5.844, 8.479], [9.222, 9.98, 12.654], [4.175, 7.852, 7.061], [10.364, 5.351, 6.693], [8.543, 8.26, 6.53], [1.026, 4.237, 6.836], [2.601, 6.525, 17.48], [10.431, 5.092, 11.932], [4.233, 2.712, 5.311], [6.609, 1.294, 10.693], [5.255, 3.833, 5.926], [6.374, 2.178, 16.615], [7.358, 0.348, 22.421], [7.532, 1.937, 18.336], [7.361, 3.847, 22.431], [2.107, 0.346, 22.422], [1.635, 5.436, 16.795], [3.402, 9.088, 22.053], [2.989, 0.254, 17.599], [7.374, 1.742, 14.548], [10.128, 2.096, 20.662], [8.006, 0.628, 12.861], [4.117, 3.911, 15.199], [8.295, 0.136, 17.965], [9.799, 7.348, 22.474], [7.406, 5.594, 20.47], [4.804, 0.756, 16.999], [6.23, 3.944, 18.761], [7.403, 9.097, 20.464], [5.098, 4.168, 16.968], [9.118, 3.047, 14.062], [5.383, 9.299, 16.926], [4.369, 0.151, 15.021], [7.407, 2.104, 20.468], [1.828, 7.343, 18.655], [2.111, 2.081, 18.305], [2.155, 5.592, 20.47], [3.405, 2.091, 22.055], [7.359, 7.349, 22.423], [8.969, 9.642, 15.982], [2.324, 8.97, 13.5], [8.654, 9.094, 22.048], [4.875, 9.09, 20.662], [0.741, 0.345, 20.948], [8.655, 2.094, 22.052], [9.522, 5.893, 18.028], [8.655, 5.594, 22.055], [3.403, 5.589, 22.057], [0.74, 7.344, 20.949], [4.548, 7.342, 22.48], [8.349, 4.826, 14.993], [4.553, 3.84, 22.482], [4.031, 5.738, 17.584], [5.989, 7.342, 20.952], [8.96, 1.252, 15.783], [4.877, 5.592, 20.669], [2.058, 4.548, 15.062], [2.106, 7.341, 22.425], [0.744, 3.845, 20.952], [4.017, 2.604, 17.802], [7.577, 5.6, 18.418], [9.799, 0.342, 22.473], [10.126, 9.096, 20.656], [6.924, 10.337, 15.186], [4.547, 0.336, 22.475], [2.157, 2.101, 20.468], [9.234, 9.163, 14.037], [1.674, 2.725, 16.444], [0.874, 0.51, 18.843], [6.898, 9.074, 18.245], [5.994, 3.844, 20.956], [5.927, 0.526, 18.782], [1.655, 9.273, 18.035], [6.968, 5.236, 16.525], [4.879, 2.094, 20.668], [2.153, 9.092, 20.466], [9.802, 3.843, 22.476], [5.988, 0.342, 20.95], [6.414, 7.216, 18.86], [10.694, 2.164, 15.266], [2.11, 3.844, 22.43], [6.772, 3.761, 14.484], [10.127, 5.594, 20.666], [1.124, 3.196, 13.85], [7.97, 8.205, 16.87], [9.988, 3.288, 12.394], [8.722, 6.175, 13.607], [0.794, 3.729, 18.726], [9.906, 3.99, 16.233], [0.418, 7.576, 12.394], [1.884, 2.441, 10.188], [0.822, 3.098, 11.115], [5.248, 3.726, 13.912], [0.571, 5.765, 14.39], [2.793, 7.899, 16.5], [5.665, 9.411, 15.325], [2.04, 8.034, 11.754], [4.985, 4.793, 12.796], [6.68, 0.512, 11.916], [3.316, 7.92, 14.756], [5.395, 8.322, 12.516]]}, "run_times": ["melt and quench of 2 cells with the learned potential PET-MAD, 64 runs (162 atoms): 2,162 to 5,181 s each on 4 vCPUs (AMD EPYC, Intel Xeon).", "r²SCAN relaxation, 127 runs (162 atoms): 99 to 544 s each on 16 vCPUs (AMD EPYC, Intel Xeon).", "HSE06 single point, 4 runs (162 atoms): 390 to 727 s each on 16 vCPUs (AMD EPYC, Intel Xeon)."]}